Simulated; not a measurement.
{"formula": "Cs6TiS4", "space_group": "P6_3mc", "property": "band gap", "method": {"name": "HSE06, without phonons or spin–orbit coupling", "program": "dft", "known_error": "In our tests on 44 magnetic insulators of 3d metals, HSE06 missed the measured gap, mostly an edge of absorption, by 0.7 eV on average, and was usually too wide."}, "notes": ["HSE06 can hold up moments and open a false gap in a compound that is really a metal, as many with one d electron or a mixed valence are.", "The remaining notes are on the crystal's structure and ground state.", "r²SCAN+rVV10 can choose the wrong magnetic order, or give one to a crystal that really has none."], "caution": "The crystal's structure or ground state is in some doubt; see the notes after the results.", "values": {"band_gap_eV": 0.74, "gap_type": "direct", "valence_top_at": "L", "conduction_bottom_at": "L", "least_direct_gap_eV": 0.74, "sizes_of_the_largest_moments_within_atomic_spheres_μB": {"Ti": 0.79}}, "structure": {"cell": {"a": 10.766, "c": 8.303}, "sites": [["Cs", "6c", 0.1369, 0.8631, 0], ["Cs", "6c", 0.4671, 0.5329, 0.3064], ["Ti", "2b", "1/3", "2/3", 0.7069], ["S", "2b", "1/3", "2/3", 0.9936], ["S", "6c", 0.2127, 0.7873, 0.6125]], "relaxed_in": "r²SCAN+rVV10", "starting_structure": "a calculated one from the Alexandria database"}, "ground_state": {"method": "r²SCAN+rVV10", "program": "dft", "energy_above_hull_meV_per_atom": 32, "band_gap_eV": 0.3, "magnetic_order": "antiferromagnetic"}, "notes_on_the_results": {"notes": ["The remaining notes are on the crystal's structure and ground state.", "A distortion to a lower symmetry strains the crystal by up to 0.4% and shifts atoms by up to 0.07 Å, which is averaged out in the structure that is given.", "Calculated moments can open a gap as narrow as this crystal's in one that is really a metal, as r²SCAN's do in TaSe₂, though a real gap may also be wider."]}, "run_times": {"this_property": ["HSE06 single point with band energies, 3 runs (22 atoms, 12 k-points, spin-polarised): from 50 s (bands at 5 k-points) to 87 s (bands at 4 k-points) on 32 vCPUs, summing to 3.4 min.", "PBEsol+U single point, 2 runs (22 atoms, 6 k-points, spin-polarised): 33 to 49 s each on 4 vCPUs (Intel Xeon 6975P-C).", "PBEsol+U search for the lowest filling of the orbitals (22 atoms, 6 k-points, spin-polarised, light settings): 3.8 min on 4 vCPUs (Intel Xeon 6975P-C).", "Together these used 2.2 vCPU-hours."]}}